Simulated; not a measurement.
{"formula": "GaAl3N4", "space_group": "P-43m", "property": "point defect", "of": {"defect": "N vacancy"}, "method": {"name": "DD-RSH-CAM supercell at one k-point, with the atoms held where r²SCAN left them after a search in PBEsol, and corrected for its size", "program": "VASP 6.6.1, with our DFT code for the band gap and the permittivities, and pydefect 0.10.1 for the correction", "known_error": "Seven anion vacancies' levels were 0.2 eV from measured ones on average."}, "notes": ["The remaining notes are on the crystal's structure and ground state.", "The gap in r²SCAN is typically 20 to 30% too narrow, by our tests."], "caution": "The crystal's structure or ground state is in some doubt; see the notes after the results.", "structure": {"cell": {"a": 4.401}, "sites": [["Ga", "1a", 0, 0, 0], ["Al", "3c", 0, 0.5, 0.5], ["N", "4e", 0.2555, 0.2555, 0.2555]], "relaxed_in": "r²SCAN", "starting_structure": "a calculated one from the Open Quantum Materials Database"}, "values": {"host_band_gap_eV": 5.49, "stable_charges": [3, 2, 1, 0, -1], "transition_levels": [{"charges": "+3/+2", "above_valence_band_eV": 1.12, "below_conduction_band_eV": 4.37}, {"charges": "+2/+1", "above_valence_band_eV": 1.38, "below_conduction_band_eV": 4.11}, {"charges": "+1/0", "above_valence_band_eV": 4.52, "below_conduction_band_eV": 0.97}, {"charges": "0/-1", "above_valence_band_eV": 4.99, "below_conduction_band_eV": 0.5}]}, "ground_state": {"method": "r²SCAN", "program": "our DFT code", "energy_above_hull_meV_per_atom": 20, "magnetic_order": "none"}, "notes_on_the_results": {"notes": ["Charges from +3 to −3 were calculated, in a supercell of 72 atoms whose images lie 9.8 Å apart. There, at one mean-value k-point, away from Γ, VASP relaxed 19 defect structures with PBEsol, and then, with r²SCAN, the best at each charge that the defect held. A relaxation stops, often at its first step in the second functional, once it is predicted to gain under 4 meV more in the first or 8 meV in the second, and that gain is counted. One that runs out of steps may have up to 50 meV left. The size correction (after Kumagai and Oba) uses a static permittivity of 8.4.", "VASP then ran DD-RSH-CAM on seven of the defect's structures and on the perfect cell, with the atoms held. Those are the states that were stable in r²SCAN or might become so, and the hybrid hasn't tested any other charge. The valence-band top is the perfect cell's highest level, moved by r²SCAN's step from its k-point to the true top, and the gap of 5.5 eV is DD-RSH-CAM's by our DFT code. DD-RSH-CAM's share of exact exchange falls from 100% at short range to 22% at long range, which is the inverse of the crystal's electronic permittivity, and is half way between at 0.3 Å.", "As the Fermi level rises through the gap, the defect's charge goes from +3 to +2, then +1, then 0, then −1. (+3/+2) lies 1.12 eV above the valence-band top and 4.37 eV below the conduction-band bottom. (+2/+1) lies 1.38 eV above the valence-band top and 4.11 eV below the conduction-band bottom. (+1/0) lies 4.52 eV above the valence-band top and 0.97 eV below the conduction-band bottom. (0/−1) lies 4.99 eV above the valence-band top and 0.50 eV below the conduction-band bottom.", "Counting from the valence-band top, the study from r²SCAN's energies, in HSE06's gap of 4.6 eV, has (+3/+2) at 0.59 eV; (+2/+1) at 0.89 eV; (+1/0) at 3.90 eV; (0/−1) at 4.48 eV. That puts (+3/+2) 4.04 eV, (+2/+1) 3.74 eV, (+1/0) 0.73 eV and (0/−1) 0.15 eV below HSE06's conduction-band bottom.", "At a charge of +3, its 3 nearest Al (at first 1.89 Å away) move about 0.45 Å outwards, and its nearest Ga (at first 1.95 Å away) moves about 0.4 Å outwards. At a charge of +2, with one unpaired electron and 36% of the atoms' spin on one Ga and three N, its 3 nearest Al (at first 1.89 Å away) move about 0.25 Å outwards, and its nearest Ga (at first 1.95 Å away) moves about 0.15 Å outwards. At a charge of +1, its 3 nearest Al (at first 1.89 Å away) move about 0.1 Å outwards, and its nearest Ga (at first 1.95 Å away) moves about 0.1 Å inwards. At a charge of 0, with one unpaired electron and 38% of the atoms' spin on one Ga and two Al, its 3 nearest Al (at first 1.89 Å away) move by under 0.05 Å on average, and its nearest Ga (at first 1.95 Å away) moves about 0.1 Å inwards. At a charge of −1, its 3 nearest Al (at first 1.89 Å away) move about 0.05 Å inwards, and its nearest Ga (at first 1.95 Å away) moves about 0.15 Å inwards.", "The remaining notes are on the crystal's structure and ground state.", "Another structure of this formula, one from Alexandria in space group Pmn2_1, lies 18 meV per atom below the crystal."]}, "run_times": {"this_property": ["Our DFT code, r²SCAN DFPT permittivity and Born charges with their ground state (8 atoms, 5×5×5 k-mesh, further k-points of its own for the field's response): 10 s on 4 vCPUs (AMD EPYC).", "Our DFT code, RPA@r²SCAN dielectric matrix at one q-point with its ground state (8 atoms, 4 k-points, 765 empty bands, 150 eV screening cutoff): 6 s on 4 vCPUs (AMD EPYC).", "Our DFT code, DD-RSH-CAM single point (8 atoms, 54 k-points): 8 s on 16 vCPUs (AMD EPYC).", "Our DFT code, DD-RSH-CAM's screened stand-in single point with band energies (8 atoms, 54 k-points, bands at 1 k-point): 11 s on 16 vCPUs (AMD EPYC).", "Our DFT code, r²SCAN single point (8 atoms, 5×5×5 k-mesh): 5 s on 4 vCPUs (AMD EPYC).", "Our DFT code, HSE06 single point with band energies (8 atoms, 54 k-points, bands at 1 k-point): 8 s on 16 vCPUs (AMD EPYC).", "Our DFT code, r²SCAN single point with band energies (8 atoms, 256 k-points, bands at 4 k-points): 6 s on 4 vCPUs (AMD EPYC).", "Our DFT code, r²SCAN DFPT Γ-point phonons, permittivity and Born charges with their ground state (8 atoms, 5×5×5 k-mesh, further k-points of its own for the field's response): 20 s on 4 vCPUs (AMD EPYC).", "pydefect, finite-size charge corrections, 28 runs: 2 to 4 s each on 4 vCPUs, summing to 66 s.", "Its runs, timed or not, include those on the perfect crystal, and the semilocal search for the defect's structures."]}}